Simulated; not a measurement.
{"formula": "Sr3Ag2Sb4", "space_group": "C2/m", "property": "orbital make-up of the electronic states", "method": {"name": "r²SCAN+rVV10, with Löwdin's projections of the states", "program": "our DFT code", "known_error": "In our tests on 61 crystals, our DFT code and VASP agreed within 0.05 eV on a centre and 1 point on a share nine times in ten, but another choice of orbitals often changes a share by 10 to 60% of itself, and typically moves a centre by 0.1 eV, or by 0.3 for an early metal's d and 0.7 for a metal's p."}, "notes": ["Our DFT code projects the states on free atoms' orbitals, made orthogonal by Löwdin's method, and our own script averages over energy, so counts and shares are approximate.", "A shell's centre is the mean energy of the middle 80% of its filled states, over all its element's atoms, and its marks are the means around their 10% and 90% points. Its count includes its share of the bonds, so a formally empty shell has one too.", "Energies are from the Fermi level, and states are counted down to −12 eV, or −17 for Sb 5s and Sb 5p. A shell may have gaps between its marks, so its centre is a mean and needn't be a level. Weight in a distant band can pull a mark far out, and the centre too.", "Densities of states are of both spins, and are converged to about 5%, except beside narrow peaks and in dips. Those at the Fermi level are averaged over about 0.1 eV, so beside a steep edge they take in its tail.", "The rest of the states lies in shells that aren't named, such as most elements' outer s, or in no orbital, as between the atoms. Most metals' empty p shells aren't projected on, so their neighbours' counts and shares take in part of that weight.", "The empty d shell of Sr is projected on for the shares, and not for the counts.", "The d shell of Sr is wide enough to take in part of the neighbours' states, so its weight at the Fermi level can be too high.", "These states are calculated without spin–orbit coupling, which would split Sb 5p."], "values": {"filled_shells": {"Ag 4d": {"electrons_per_atom": 9.9, "centre_eV": -5.11, "lower_mark_eV": -5.5, "upper_mark_eV": -4.0}, "Sb 5s": {"electrons_per_atom": 1.8, "centre_eV": -9.42, "lower_mark_eV": -11.0, "upper_mark_eV": -5.2}, "Sb 5p": {"electrons_per_atom": 4.2, "centre_eV": -2.61, "lower_mark_eV": -5.2, "upper_mark_eV": -0.7}}, "states_at_the_fermi_level_per_eV_per_atom": 0.058, "mean_states_per_eV_per_atom_in_ranges_from_the_fermi_level": {"−1.5 to 0 eV": 0.42, "−0.3 to 0 eV": 0.22, "0 to 0.3 eV": 0.09, "0 to 1.5 eV": 0.34}, "shares_at_the_fermi_level_percent": {"Sb 5p": 66, "Sr 4d": 18, "Ag 4d": 5, "Sb 5s": 4, "the rest": 6}, "states_at_the_fermi_level_per_eV_per_atom_of_its_element": {"Sr 4d": 0.032, "Ag 4d": 0.014, "Sb 5s": 0.005, "Sb 5p": 0.087}}, "structure": {"cell": {"a": 12.507, "b": 4.751, "c": 9.258, "beta": 107.96}, "sites": [["Sr", "2a", 0, 0, 0], ["Sr", "4i", 0.379, 0, 0.3161], ["Ag", "4i", 0.2984, 0, 0.6322], ["Sb", "4i", 0.0871, 0, 0.3822], ["Sb", "4i", 0.2889, 0, 0.9314]], "relaxed_in": "r²SCAN+rVV10", "starting_structure": "a calculated one from the Alexandria database"}, "ground_state": {"method": "r²SCAN+rVV10", "program": "our DFT code", "energy_above_hull_meV_per_atom": 94, "magnetic_order": "none"}, "notes_on_the_results": {"notes": ["Within 1.5 eV of the Fermi level the density of states, per eV and atom and averaged over about 0.1 eV, is highest (0.50) at −0.95 eV. Within 1.5 eV of the Fermi level it is lowest (0.041) at +0.05 eV."]}, "run_times": {"this_property": ["Our DFT code, r²SCAN+rVV10 single point with density of states, 2 runs (9 atoms, 256 k-points, 1,800-point k-mesh for the density of states): 63 s to 2.0 min each on 16 vCPUs (Intel Xeon).", "Of these, the runs added for the analysis of the shells (methods run: r²SCAN+rVV10) used 17 vCPU-minutes.", "Of these, the runs added for the analysis of the Fermi level (methods run: r²SCAN+rVV10) used 32 vCPU-minutes.", "A calculation may also rest on runs that weren't added for it."]}}